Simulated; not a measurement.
{"material": "amorphous Ta₀.₈Hf₀.₂O₂.₄ on GaN", "family": "amorphous insulators on GaN and silicon carbide", "design": {"channel": "GaN", "host": "Ta", "guest": "Hf", "share": 0.2, "nitrogen": 0}, "what": "one cell of amorphous Ta₀.₈Hf₀.₂O₂.₄", "formula": "Hf6Ta24O72", "method": "Quenched from the melt with the learned potential PET-MAD, which also gave the vibrations, and relaxed with its cell in r²SCAN (our DFT code). The gap with vibrations is from one snapshot, so its difference from the gap at rest is noisy. A gap is at Γ. It passes over one filled level for every 20 anions, and up to as many empty ones that are spread over fewer than ten atoms. The optical permittivity is from r²SCAN in VASP.", "check_against_measurements": {"summary": "Barriers for holes were compared with 18 photoemission values from three groups, mostly of simple oxides on GaN. A change of insulator within one group's values was 0.63 eV off, against 1.03 eV for predicting no change, but among the metal oxides alone it was hardly better than predicting no change. Barriers for electrons failed the same check (1.6 eV off, no better than no change), and oxynitrides, the interface's own dipole and the other properties are unchecked.", "properties": {"barrier for holes": {"bar": "missed, with an error in a change of 0.63 eV, where 0.5 was allowed and predicting no change gives 1.03", "least_change_taken_as_resolved": "0.65 eV"}}, "failed": {"barrier for electrons": "an error in a change of 1.63 eV, against a bar of 0.50 and 1.60 for predicting no change"}}, "known_limit": "Against 12 measured cases on GaN and SiC, ten of this method's conduction edges were within about 0.8 eV, as often high as low. MgO's was about 3 eV too low, and that of an oxide of Al and Ti 1.5 eV too high. So a change in the barrier for electrons between insulators was no better than predicting none.", "caveats": ["By our own rule, a cell is partly crystallised if its cations' strongest Bragg peak is over half a perfect crystal's. Glassy ones have 0.15 to 0.4 of it, and some lie between.", "The hybrid's gaps of these glasses can miss those of real films by about 2 eV either way. Silica's is 9.9 eV against a measured 8.9 (Afanas'ev and Stesmans, 2000), and MgO's barriers on GaN are 2.3 eV for holes and 0.1 for electrons, against a measured 1.2 and 2.8 (Supardan and colleagues, 2019)."], "quench_ps": 14.1, "partly_crystallised": false, "density_g_cm3": 7.079, "optical_permittivity_zz": 3.908, "gap_ev": {"r2scan": 4.192, "hse06": 5.256, "dielectric_dependent_pbe0": 6.079, "dielectric_dependent_pbe0_with_vibrations": 5.973}, "cations": {"Hf": {"anions_around": 5.833, "median_bond_angstrom": 2.068}, "Ta": {"anions_around": 5.417, "median_bond_angstrom": 1.938}}, "largest_force_left_ev_angstrom": 0.03, "structure_from_learned_potential": {"lattice_angstrom": [[11.539, 0.0, 0.0], [0.0, 11.539, 0.0], [0.0, 0.0, 11.539]], "sites_fractional": [["O", 0.6728, 0.0761, 0.7932], ["O", 0.1375, 0.0956, 0.9096], ["O", 0.5163, 0.5315, 0.7786], ["O", 0.243, 0.5528, 0.5235], ["Ta", 0.5384, 0.1004, 0.2657], ["O", 0.0248, 0.5054, 0.567], ["O", 0.7751, 0.8379, 0.8148], ["O", 0.3174, 0.1788, 0.5101], ["O", 0.3751, 0.1362, 0.29], ["Ta", 0.0351, 0.9787, 0.2607], ["Hf", 0.1519, 0.1552, 0.6319], ["Ta", 0.0463, 0.2693, 0.3441], ["O", 0.363, 0.8166, 0.1856], ["O", 0.6909, 0.7809, 0.3404], ["Hf", 0.2782, 0.8553, 0.6721], ["O", 0.9157, 0.5041, 0.986], ["O", 0.7994, 0.5916, 0.4622], ["Ta", 0.1385, 0.5928, 0.6593], ["O", 0.144, 0.7849, 0.02], ["O", 0.4272, 0.7249, 0.9687], ["O", 0.0716, 0.5698, 0.1097], ["O", 0.5811, 0.2378, 0.1899], ["O", 0.0848, 0.789, 0.2361], ["O", 0.1774, 0.8837, 0.8124], ["Ta", 0.1759, 0.938, 0.9644], ["O", 0.2037, 0.3957, 0.1219], ["Ta", 0.0014, 0.1847, 0.8843], ["Ta", 0.2862, 0.2804, 0.2015], ["O", 0.8848, 0.9212, 0.2513], ["O", 0.391, 0.7287, 0.6497], ["O", 0.907, 0.3563, 0.3974], ["O", 0.778, 0.9618, 0.5236], ["O", 0.6463, 0.5895, 0.9732], ["O", 0.9354, 0.7438, 0.9463], ["Ta", 0.3137, 0.4908, 0.3905], ["Hf", 0.4731, 0.563, 0.9454], ["O", 0.4339, 0.175, 0.8729], ["Hf", 0.319, 0.0187, 0.4231], ["Ta", 0.5731, 0.4043, 0.2069], ["Ta", 0.0432, 0.4045, 0.0578], ["O", 0.6047, 0.5517, 0.5902], ["O", 0.5005, 0.0094, 0.142], ["Ta", 0.0154, 0.7148, 0.0946], ["O", 0.0673, 0.9854, 0.1013], ["O", 0.5646, 0.3262, 0.6621], ["Ta", 0.6546, 0.4455, 0.7142], ["Ta", 0.7526, 0.8466, 0.1865], ["Ta", 0.7491, 0.9722, 0.8941], ["Ta", 0.8854, 0.6999, 0.7979], ["O", 0.2576, 0.241, 0.7421], ["O", 0.0147, 0.0278, 0.6427], ["O", 0.3282, 0.9527, 0.9995], ["O", 0.8527, 0.7225, 0.1532], ["O", 0.4078, 0.3821, 0.2804], ["O", 0.0233, 0.6105, 0.777], ["O", 0.7914, 0.3985, 0.6267], ["O", 0.557, 0.2152, 0.4188], ["O", 0.5678, 0.9419, 0.9263], ["O", 0.7802, 0.5782, 0.7888], ["O", 0.2329, 0.9975, 0.5787], ["O", 0.0199, 0.2323, 0.7355], ["O", 0.976, 0.1216, 0.3222], ["Ta", 0.9346, 0.9171, 0.565], ["Hf", 0.415, 0.5678, 0.6254], ["O", 0.489, 0.4869, 0.1005], ["Ta", 0.2522, 0.7845, 0.2924], ["O", 0.1949, 0.3782, 0.3517], ["O", 0.4999, 0.1122, 0.6395], ["O", 0.915, 0.7779, 0.6504], ["O", 0.2607, 0.6195, 0.2976], ["O", 0.2701, 0.5467, 0.7386], ["O", 0.3649, 0.4186, 0.9126], ["O", 0.0142, 0.9027, 0.4315], ["O", 0.9291, 0.2859, 0.9897], ["O", 0.7149, 0.4093, 0.1151], ["O", 0.1311, 0.3185, 0.9324], ["O", 0.8902, 0.0602, 0.883], ["O", 0.6741, 0.994, 0.2894], ["O", 0.6288, 0.4974, 0.3226], ["O", 0.3255, 0.218, 0.0585], ["Ta", 0.6448, 0.9096, 0.4413], ["Ta", 0.472, 0.8645, 0.0481], ["O", 0.1587, 0.1891, 0.2416], ["O", 0.4032, 0.9393, 0.7598], ["O", 0.3155, 0.8332, 0.4328], ["O", 0.592, 0.7889, 0.5282], ["Ta", 0.5046, 0.0574, 0.7934], ["O", 0.6974, 0.3735, 0.8614], ["Ta", 0.466, 0.2464, 0.5434], ["Ta", 0.757, 0.4742, 0.9743], ["O", 0.2007, 0.9645, 0.3061], ["Hf", 0.6232, 0.6321, 0.4377], ["O", 0.4971, 0.9904, 0.416], ["O", 0.4493, 0.5961, 0.4352], ["O", 0.3993, 0.4008, 0.5246], ["O", 0.1479, 0.7454, 0.6201], ["Ta", 0.2972, 0.2782, 0.8996], ["O", 0.995, 0.3513, 0.1986], ["O", 0.6018, 0.7993, 0.1245], ["O", 0.0883, 0.2353, 0.4984], ["Ta", 0.8809, 0.4649, 0.5114], ["O", 0.7639, 0.9471, 0.0554]]}, "structure_after_r2scan": {"lattice_angstrom": [[11.42, 0.013, -0.073], [0.013, 11.4, -0.223], [-0.073, -0.223, 11.835]], "sites_fractional": [["O", 0.673, 0.084, 0.8067], ["O", 0.1287, 0.1051, 0.9234], ["O", 0.5208, 0.5321, 0.7797], ["O", 0.2422, 0.5543, 0.5227], ["Ta", 0.5349, 0.0989, 0.2731], ["O", 0.025, 0.497, 0.5699], ["O", 0.7768, 0.8525, 0.8079], ["O", 0.3159, 0.1744, 0.5185], ["O", 0.369, 0.1353, 0.299], ["Ta", 0.0308, 0.9701, 0.2562], ["Hf", 0.1534, 0.1558, 0.6284], ["Ta", 0.0497, 0.2682, 0.3447], ["O", 0.3528, 0.8037, 0.1684], ["O", 0.6855, 0.7761, 0.3369], ["Hf", 0.2763, 0.8584, 0.6815], ["O", 0.9197, 0.535, 0.026], ["O", 0.8021, 0.5906, 0.4666], ["Ta", 0.1384, 0.5926, 0.6582], ["O", 0.1216, 0.788, 0.0051], ["O", 0.4347, 0.7232, 0.9592], ["O", 0.1081, 0.5794, 0.099], ["O", 0.5756, 0.234, 0.1987], ["O", 0.0779, 0.7859, 0.2193], ["O", 0.168, 0.8945, 0.8125], ["Ta", 0.1629, 0.9418, 0.9654], ["O", 0.2139, 0.3954, 0.1328], ["Ta", 0.9985, 0.2007, 0.8871], ["Ta", 0.2901, 0.2711, 0.2054], ["O", 0.8764, 0.9201, 0.2586], ["O", 0.3907, 0.7315, 0.6465], ["O", 0.9071, 0.3535, 0.3913], ["O", 0.7821, 0.9655, 0.5148], ["O", 0.663, 0.5668, 0.9719], ["O", 0.916, 0.7408, 0.9382], ["Ta", 0.3155, 0.4932, 0.3925], ["Hf", 0.4849, 0.5602, 0.9463], ["O", 0.4401, 0.1828, 0.8781], ["Hf", 0.3165, 0.0093, 0.4237], ["Ta", 0.5715, 0.4055, 0.2063], ["Ta", 0.0581, 0.4182, 0.0721], ["O", 0.6034, 0.5496, 0.5902], ["O", 0.4888, 0.0058, 0.1502], ["Ta", 0.0018, 0.7015, 0.0761], ["O", 0.0563, 0.9869, 0.1025], ["O", 0.5642, 0.3257, 0.6663], ["Ta", 0.6618, 0.4481, 0.7148], ["Ta", 0.7462, 0.8438, 0.1855], ["Ta", 0.7486, 0.9779, 0.9031], ["Ta", 0.8813, 0.7084, 0.7839], ["O", 0.2545, 0.2348, 0.7531], ["O", 0.0188, 0.031, 0.6331], ["O", 0.3178, 0.9501, 0.0013], ["O", 0.8488, 0.7201, 0.1517], ["O", 0.4118, 0.3847, 0.2805], ["O", 0.0222, 0.6168, 0.7731], ["O", 0.7868, 0.3905, 0.6148], ["O", 0.5571, 0.2109, 0.4264], ["O", 0.5677, 0.9479, 0.9336], ["O", 0.7762, 0.5895, 0.7602], ["O", 0.2381, 0.99, 0.5788], ["O", 0.02, 0.2307, 0.7405], ["O", 0.98, 0.1182, 0.3245], ["Ta", 0.9382, 0.9162, 0.5548], ["Hf", 0.4172, 0.5668, 0.6282], ["O", 0.4955, 0.4938, 0.1023], ["Ta", 0.2466, 0.778, 0.2765], ["O", 0.2009, 0.3677, 0.3533], ["O", 0.4985, 0.1091, 0.6457], ["O", 0.9142, 0.7828, 0.6419], ["O", 0.257, 0.6126, 0.2983], ["O", 0.2709, 0.5439, 0.7347], ["O", 0.3673, 0.4206, 0.9161], ["O", 0.0176, 0.8924, 0.4256], ["O", 0.9201, 0.3224, 0.9792], ["O", 0.7129, 0.3887, 0.112], ["O", 0.1307, 0.3258, 0.9416], ["O", 0.8867, 0.076, 0.8985], ["O", 0.6695, 0.9916, 0.2894], ["O", 0.6342, 0.4997, 0.3188], ["O", 0.3268, 0.2162, 0.0593], ["Ta", 0.6459, 0.9077, 0.4379], ["Ta", 0.4671, 0.8676, 0.0436], ["O", 0.1542, 0.1884, 0.2312], ["O", 0.4021, 0.9398, 0.7733], ["O", 0.3209, 0.8279, 0.4115], ["O", 0.5994, 0.7909, 0.5289], ["Ta", 0.5062, 0.0621, 0.7955], ["O", 0.7239, 0.3758, 0.8486], ["Ta", 0.467, 0.2446, 0.5491], ["Ta", 0.7767, 0.4517, 0.9864], ["O", 0.1979, 0.9615, 0.3026], ["Hf", 0.6261, 0.6304, 0.4439], ["O", 0.4959, 0.9879, 0.4162], ["O", 0.4509, 0.5924, 0.4368], ["O", 0.3998, 0.3985, 0.5266], ["O", 0.147, 0.7467, 0.6227], ["Ta", 0.2983, 0.278, 0.9061], ["O", 0.0019, 0.3586, 0.2013], ["O", 0.5942, 0.7987, 0.1226], ["O", 0.0885, 0.2349, 0.4978], ["Ta", 0.8799, 0.4592, 0.51], ["O", 0.7658, 0.9399, 0.0579]]}, "run_times": ["r²SCAN and HSE06 on the channel's crystal in our DFT code (4 atoms): 11 s on 16 vCPUs (Intel Xeon).", "melt, quench and vibrations of the glass with PET-MAD, 6 runs (102 atoms): 1,448 to 2,273 s each on 4 vCPUs (AMD EPYC).", "r²SCAN relaxation of the glass in our DFT code, 6 runs (102 atoms): 154 to 651 s each on 16 vCPUs (AMD EPYC, Intel Xeon).", "levels of the glass in our DFT code, once with HSE06 and twice with dielectric-dependent PBE0, 6 runs (102 atoms): 283 to 591 s each on 16 vCPUs (AMD EPYC, Intel Xeon).", "melt and quench of the insulator on the channel with PET-MAD, 10 runs (279 atoms): 979 to 2,187 s each on 16 vCPUs (AMD EPYC, Intel Xeon).", "r²SCAN relaxation of the stack in our DFT code, 10 runs (369 atoms): 374 to 699 s each on 16 vCPUs (AMD EPYC)."]}